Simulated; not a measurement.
{"material": "amorphous Sn₀.₆Zn₀.₄O₁.₆ on Si", "family": "amorphous insulators on silicon, germanium and other cubic channels", "design": {"channel": "Si", "host": "Sn", "guest": "Zn", "share": 0.4, "nitrogen": 0}, "what": "one periodic stack of amorphous Sn₀.₆Zn₀.₄O₁.₆ and Si(001), with two interfaces", "formula": "Sn30Zn20O96Si88", "method": "A stack is periodic, with two abrupt interfaces on Si(001), and has no native oxide, interlayer, hydrogen or fixed charge. The insulator has just enough extra anions to take the electrons of the faces' cut bonds. The insulator was melted and quenched between the faces by the learned potential PET-MAD, with every mass set to 25 u, under restraints that keep the channel whole, its back bonds free of anions, the anions apart and the film unpolarised. Then r²SCAN relaxed it for up to about eight steps at one k-point, with the channel's inner planes held, and lined up the two sides by the potentials at their atoms. The insulator's edges are medians over 6 cells of the glass alone, which PET-MAD quenched and r²SCAN relaxed. They are from PBE0 with 1/ε∞ of exact exchange, in one snapshot of PET-MAD's zero-point and 300 K vibrations. The channel's edges are HSE06's at r²SCAN's lattice, with the valence edge raised as spin–orbit coupling raises r²SCAN's. The code is our DFT code, but for the channel's lattice and spin–orbit shift and the glass's ε∞, which are VASP's.", "check_against_measurements": {"summary": "This method failed its check, against internal photoemission from one group on 12 channels and photoemission from seven groups on silicon. Between channels, a change in the insulator's conduction edge over the channel's valence edge was 0.68 eV off (root mean square), where 0.5 was allowed and predicting no change gives 0.70. A change of insulator was 0.69 eV off for electrons, against 0.64, and 0.87 for holes, against 0.92. Without silica, both were about twice as far off as predicting no change. Against internal photoemission, the conduction edges of insulators other than silica lay 0.5 eV too low on silicon, on average, and 0.5 eV too high on germanium. Barriers for holes were 0.7 eV too high on average, and Al₂O₃'s and HfO₂'s on silicon 0.9 to 2.3 eV too high. Nine of the alloy channels weren't compared, SiGe among them. The channel's gap, which the barrier for electrons subtracts, is unchecked, as are the density, the permittivity and the bonds.", "properties": {}}, "caveats": ["The potential feels no long-range field, and it sets where the ions near the interface end up, and so the interface's dipole. Melting eight pairs again in r²SCAN moved their mean barriers by up to 0.7 eV, and the standard errors leave that out.", "A stack has a gap if r²SCAN gives it over 0.3 eV at its one k-point. The others are averaged in, and the mean is unsound if they are the majority.", "By our own rule, a cell is partly crystallised if its cations' strongest Bragg peak is over half a perfect crystal's. Glassy ones have 0.15 to 0.4 of it, and some lie between.", "The hybrid's gaps of these glasses can miss those of real films by about 2 eV either way. Silica's is 9.9 eV against a measured 8.9 (Afanas'ev and Stesmans, 2000)."], "this_stack": {"electron_barrier_ev": null, "hole_barrier_ev": null, "r2scan_gap_at_one_k_point_ev": 0.286}, "mean_of_all_stacks": {"electron_barrier_ev": null, "hole_barrier_ev": null, "percent_with_a_gap": 0.0}, "partly_crystallised": false, "strongest_bragg_peak_of_the_cations": 0.242, "mean_atom_of_the_channel_faces": {"bonds_to_insulator_anions": 2.25, "bonds_to_insulator_cations": 0.0, "bonds_along_the_face": 0.0, "share_with_under_four_bonds": 0.062}, "largest_force_left_ev_angstrom": 0.089, "quench_ps": 15.0, "structure_from_learned_potential": {"lattice_angstrom": [[10.88, 0.0, 0.0], [0.0, 10.88, 0.0], [0.0, 0.0, 32.411]], "sites_fractional": [["Si", 0.9907, 0.9944, 0.4303], ["Si", 0.1723, 0.2051, 0.4524], ["Si", 0.9808, 0.4839, 0.421], ["Si", 0.2632, 0.784, 0.4114], ["Si", 0.4726, 0.9914, 0.411], ["Si", 0.7738, 0.2684, 0.4178], ["Si", 0.5029, 0.5648, 0.4282], ["Si", 0.7261, 0.7423, 0.4166], ["Si", 0.1371, 0.3543, 0.3865], ["Si", 0.36, 0.1394, 0.3755], ["Si", 0.1126, 0.8866, 0.3744], ["Si", 0.3715, 0.6331, 0.3754], ["Si", 0.62, 0.3669, 0.3801], ["Si", 0.8792, 0.116, 0.379], ["Si", 0.6213, 0.8811, 0.3733], ["Si", 0.8792, 0.6315, 0.3789], ["Si", 0.0051, 0.2478, 0.3384], ["Si", 0.2482, 0.0031, 0.3347], ["Si", 0.0006, 0.7506, 0.335], ["Si", 0.2482, 0.4913, 0.3392], ["Si", 0.4978, 0.2491, 0.3352], ["Si", 0.7525, 0.0032, 0.3348], ["Si", 0.4999, 0.7501, 0.3332], ["Si", 0.7483, 0.5025, 0.3378], ["Si", 0.125, 0.125, 0.2937], ["Si", 0.375, 0.375, 0.2937], ["Si", 0.125, 0.625, 0.2937], ["Si", 0.375, 0.875, 0.2937], ["Si", 0.625, 0.125, 0.2937], ["Si", 0.875, 0.375, 0.2937], ["Si", 0.625, 0.625, 0.2937], ["Si", 0.875, 0.875, 0.2937], ["Si", 0.0, 0.0, 0.2518], ["Si", 0.25, 0.25, 0.2518], ["Si", 0.0, 0.5, 0.2518], ["Si", 0.25, 0.75, 0.2518], ["Si", 0.5, 0.0, 0.2518], ["Si", 0.75, 0.25, 0.2518], ["Si", 0.5, 0.5, 0.2518], ["Si", 0.75, 0.75, 0.2518], ["Si", 0.125, 0.375, 0.2098], ["Si", 0.375, 0.125, 0.2098], ["Si", 0.125, 0.875, 0.2098], ["Si", 0.375, 0.625, 0.2098], ["Si", 0.625, 0.375, 0.2098], ["Si", 0.875, 0.125, 0.2098], ["Si", 0.625, 0.875, 0.2098], ["Si", 0.875, 0.625, 0.2098], ["Si", 0.0, 0.25, 0.1678], ["Si", 0.25, 0.0, 0.1678], ["Si", 0.0, 0.75, 0.1678], ["Si", 0.25, 0.5, 0.1678], ["Si", 0.5, 0.25, 0.1678], ["Si", 0.75, 0.0, 0.1678], ["Si", 0.5, 0.75, 0.1678], ["Si", 0.75, 0.5, 0.1678], ["Si", 0.125, 0.125, 0.1259], ["Si", 0.375, 0.375, 0.1259], ["Si", 0.125, 0.625, 0.1259], ["Si", 0.375, 0.875, 0.1259], ["Si", 0.625, 0.125, 0.1259], ["Si", 0.875, 0.375, 0.1259], ["Si", 0.625, 0.625, 0.1259], ["Si", 0.875, 0.875, 0.1259], ["Si", 0.0018, 0.0013, 0.0837], ["Si", 0.2477, 0.2547, 0.082], ["Si", 0.9992, 0.5016, 0.0836], ["Si", 0.2482, 0.7522, 0.085], ["Si", 0.4981, 0.9999, 0.084], ["Si", 0.7469, 0.2523, 0.0817], ["Si", 0.496, 0.5031, 0.0827], ["Si", 0.7504, 0.7482, 0.0833], ["Si", 0.1251, 0.384, 0.0398], ["Si", 0.3706, 0.1242, 0.0414], ["Si", 0.1278, 0.8781, 0.0424], ["Si", 0.3646, 0.6255, 0.0422], ["Si", 0.6204, 0.3874, 0.0374], ["Si", 0.8849, 0.1288, 0.0414], ["Si", 0.6201, 0.8677, 0.0425], ["Si", 0.8789, 0.6293, 0.0404], ["Si", 0.9836, 0.2788, 0.9976], ["Si", 0.2689, 0.9833, 0.9995], ["Si", 0.0224, 0.7411, 0.0006], ["Si", 0.2241, 0.5302, 0.9955], ["Si", 0.5038, 0.1919, 0.9893], ["Si", 0.7308, 0.0197, 0.0076], ["Si", 0.4674, 0.7669, 0.0008], ["Si", 0.7725, 0.4861, 0.9997], ["O", 0.2335, 0.0397, 0.9544], ["O", 0.6201, 0.9223, 0.6437], ["O", 0.7781, 0.6266, 0.8378], ["O", 0.5336, 0.0236, 0.4564], ["O", 0.5766, 0.0866, 0.79], ["O", 0.369, 0.8879, 0.4235], ["Sn", 0.8589, 0.8832, 0.4967], ["Sn", 0.9132, 0.6546, 0.6975], ["Sn", 0.6892, 0.7858, 0.7497], ["O", 0.0966, 0.765, 0.8207], ["O", 0.3467, 0.152, 0.8551], ["O", 0.8248, 0.4865, 0.7144], ["O", 0.101, 0.0626, 0.659], ["Sn", 0.6787, 0.1418, 0.7343], ["O", 0.965, 0.8259, 0.9641], ["O", 0.1701, 0.9534, 0.8747], ["O", 0.1971, 0.7455, 0.6805], ["Sn", 0.1308, 0.9497, 0.8116], ["O", 0.9745, 0.529, 0.909], ["Sn", 0.6396, 0.4838, 0.7174], ["O", 0.67, 0.1787, 0.8567], ["O", 0.9343, 0.9559, 0.8185], ["Sn", 0.7987, 0.5851, 0.8994], ["O", 0.3005, 0.174, 0.4738], ["O", 0.6336, 0.1328, 0.004], ["Sn", 0.508, 0.2427, 0.8336], ["O", 0.618, 0.5328, 0.6596], ["O", 0.4744, 0.3456, 0.8852], ["Zn", 0.9039, 0.2109, 0.4976], ["O", 0.9918, 0.2566, 0.7256], ["Zn", 0.5757, 0.8742, 0.4956], ["O", 0.7231, 0.8502, 0.807], ["O", 0.0574, 0.3086, 0.6375], ["O", 0.7706, 0.3999, 0.8882], ["O", 0.3818, 0.278, 0.7874], ["O", 0.5184, 0.7501, 0.8355], ["Sn", 0.1296, 0.9131, 0.6943], ["O", 0.6267, 0.3855, 0.8122], ["Sn", 0.0939, 0.6999, 0.5392], ["O", 0.4113, 0.5434, 0.7151], ["Zn", 0.9686, 0.8397, 0.6067], ["O", 0.5099, 0.8272, 0.7372], ["Sn", 0.001, 0.3515, 0.9007], ["O", 0.3688, 0.6373, 0.5664], ["Sn", 0.7628, 0.4925, 0.6152], ["O", 0.0911, 0.5085, 0.5623], ["Zn", 0.5963, 0.1655, 0.4878], ["O", 0.9175, 0.5996, 0.6371], ["O", 0.5069, 0.0897, 0.7117], ["Zn", 0.4433, 0.9767, 0.7667], ["Zn", 0.6046, 0.4131, 0.9181], ["Sn", 0.3606, 0.7338, 0.7126], ["O", 0.4078, 0.8546, 0.5106], ["O", 0.2765, 0.4847, 0.5081], ["O", 0.9719, 0.8515, 0.4477], ["O", 0.7551, 0.9805, 0.8825], ["O", 0.8764, 0.3752, 0.4253], ["Sn", 0.7517, 0.0264, 0.8235], ["O", 0.1773, 0.3513, 0.875], ["O", 0.8553, 0.1995, 0.5527], ["Sn", 0.4562, 0.9721, 0.6655], ["Sn", 0.8428, 0.8712, 0.9217], ["O", 0.3107, 0.2885, 0.6834], ["O", 0.8082, 0.1666, 0.7829], ["Sn", 0.3218, 0.026, 0.901], ["O", 0.0323, 0.2516, 0.9509], ["O", 0.7213, 0.798, 0.4652], ["Sn", 0.5136, 0.7462, 0.8997], ["O", 0.3058, 0.7262, 0.8816], ["O", 0.3743, 0.8801, 0.9894], ["Zn", 0.0524, 0.4851, 0.6236], ["Sn", 0.3316, 0.6785, 0.5029], ["O", 0.479, 0.6058, 0.4757], ["Sn", 0.336, 0.728, 0.8204], ["Sn", 0.5887, 0.5705, 0.8241], ["Zn", 0.366, 0.0255, 0.4956], ["O", 0.711, 0.7468, 0.9164], ["O", 0.739, 0.7482, 0.6881], ["O", 0.2271, 0.7146, 0.4534], ["Sn", 0.4574, 0.2141, 0.5833], ["O", 0.5278, 0.4191, 0.4179], ["O", 0.1262, 0.7764, 0.5954], ["Zn", 0.9838, 0.1198, 0.7622], ["O", 0.7114, 0.9605, 0.5279], ["Sn", 0.9934, 0.4223, 0.7499], ["Zn", 0.3067, 0.5031, 0.7668], ["Zn", 0.9405, 0.2209, 0.6696], ["Zn", 0.2689, 0.7098, 0.6224], ["O", 0.941, 0.2355, 0.8588], ["Sn", 0.7884, 0.942, 0.671], ["O", 0.7382, 0.9606, 0.7313], ["O", 0.2712, 0.2693, 0.5856], ["O", 0.0715, 0.2712, 0.4832], ["O", 0.6366, 0.6235, 0.418], ["O", 0.8711, 0.3761, 0.9902], ["Zn", 0.6059, 0.7223, 0.6427], ["O", 0.4656, 0.4022, 0.5765], ["O", 0.06, 0.5534, 0.7144], ["O", 0.1647, 0.4018, 0.7795], ["O", 0.3161, 0.9409, 0.7067], ["O", 0.3158, 0.912, 0.8033], ["O", 0.7923, 0.1323, 0.682], ["Zn", 0.3231, 0.3998, 0.9062], ["O", 0.4843, 0.1479, 0.9418], ["O", 0.75, 0.9872, 0.9587], ["Sn", 0.9014, 0.7648, 0.8185], ["O", 0.1238, 0.6403, 0.9833], ["O", 0.8499, 0.9716, 0.6126], ["Zn", 0.4175, 0.2451, 0.7281], ["O", 0.0105, 0.5388, 0.4656], ["O", 0.4936, 0.6985, 0.9578], ["O", 0.7139, 0.5205, 0.9548], ["O", 0.6199, 0.1699, 0.6066], ["O", 0.4028, 0.5453, 0.8159], ["O", 0.2398, 0.5225, 0.628], ["O", 0.4821, 0.9333, 0.9002], ["O", 0.9002, 0.4316, 0.8006], ["O", 0.4871, 0.1281, 0.5309], ["Zn", 0.1043, 0.4397, 0.501], ["O", 0.5353, 0.3393, 0.9958], ["Zn", 0.1282, 0.7712, 0.8846], ["Sn", 0.2088, 0.2006, 0.6408], ["O", 0.9577, 0.8429, 0.6743], ["O", 0.1174, 0.0731, 0.4374], ["Sn", 0.7959, 0.3179, 0.8323], ["O", 0.5943, 0.3097, 0.7271], ["O", 0.0694, 0.9607, 0.7493], ["O", 0.2795, 0.4689, 0.9554], ["O", 0.9292, 0.7933, 0.5445], ["O", 0.2724, 0.6878, 0.7641], ["O", 0.5815, 0.572, 0.8866], ["Sn", 0.7461, 0.0792, 0.5753], ["Sn", 0.2824, 0.4582, 0.5693], ["O", 0.4288, 0.7744, 0.6533], ["O", 0.3698, 0.0902, 0.6261], ["O", 0.6712, 0.6484, 0.5912], ["O", 0.9434, 0.766, 0.8829], ["Sn", 0.218, 0.2717, 0.8206], ["O", 0.1232, 0.1326, 0.8014], ["O", 0.6258, 0.6098, 0.7627], ["Zn", 0.3195, 0.4607, 0.6745], ["Zn", 0.6201, 0.0556, 0.9151], ["Zn", 0.5318, 0.5687, 0.573], ["O", 0.734, 0.2377, 0.4656], ["O", 0.905, 0.0485, 0.4716], ["O", 0.8726, 0.7264, 0.7565]]}, "structure_after_r2scan": {"lattice_angstrom": [[10.88, 0.0, 0.0], [0.0, 10.88, 0.0], [0.0, 0.0, 32.411]], "sites_fractional": [["Si", 0.9909, 0.9887, 0.4287], ["Si", 0.1704, 0.2019, 0.454], ["Si", 0.9804, 0.4842, 0.4221], ["Si", 0.2653, 0.7805, 0.4121], ["Si", 0.4761, 0.9854, 0.4128], ["Si", 0.7759, 0.2685, 0.419], ["Si", 0.5044, 0.5615, 0.4286], ["Si", 0.7271, 0.7381, 0.4171], ["Si", 0.1364, 0.355, 0.3867], ["Si", 0.3687, 0.1316, 0.3746], ["Si", 0.1137, 0.8823, 0.3759], ["Si", 0.3717, 0.6305, 0.3764], ["Si", 0.621, 0.3646, 0.3814], ["Si", 0.8779, 0.1151, 0.3808], ["Si", 0.624, 0.879, 0.3736], ["Si", 0.88, 0.6296, 0.3784], ["Si", 0.004, 0.2461, 0.3391], ["Si", 0.2457, 0.0008, 0.3353], ["Si", 0.0011, 0.7501, 0.3349], ["Si", 0.2478, 0.4913, 0.3392], ["Si", 0.4998, 0.2512, 0.3352], ["Si", 0.7529, 0.0041, 0.3353], ["Si", 0.499, 0.7491, 0.3341], ["Si", 0.7471, 0.4999, 0.3383], ["Si", 0.125, 0.125, 0.2937], ["Si", 0.375, 0.375, 0.2937], ["Si", 0.125, 0.625, 0.2937], ["Si", 0.375, 0.875, 0.2937], ["Si", 0.625, 0.125, 0.2937], ["Si", 0.875, 0.375, 0.2937], ["Si", 0.625, 0.625, 0.2937], ["Si", 0.875, 0.875, 0.2937], ["Si", 0.0, 0.0, 0.2518], ["Si", 0.25, 0.25, 0.2518], ["Si", 0.0, 0.5, 0.2518], ["Si", 0.25, 0.75, 0.2518], ["Si", 0.5, 0.0, 0.2518], ["Si", 0.75, 0.25, 0.2518], ["Si", 0.5, 0.5, 0.2518], ["Si", 0.75, 0.75, 0.2518], ["Si", 0.125, 0.375, 0.2098], ["Si", 0.375, 0.125, 0.2098], ["Si", 0.125, 0.875, 0.2098], ["Si", 0.375, 0.625, 0.2098], ["Si", 0.625, 0.375, 0.2098], ["Si", 0.875, 0.125, 0.2098], ["Si", 0.625, 0.875, 0.2098], ["Si", 0.875, 0.625, 0.2098], ["Si", 0.0, 0.25, 0.1678], ["Si", 0.25, 0.0, 0.1678], ["Si", 0.0, 0.75, 0.1678], ["Si", 0.25, 0.5, 0.1678], ["Si", 0.5, 0.25, 0.1678], ["Si", 0.75, 0.0, 0.1678], ["Si", 0.5, 0.75, 0.1678], ["Si", 0.75, 0.5, 0.1678], ["Si", 0.125, 0.125, 0.1259], ["Si", 0.375, 0.375, 0.1259], ["Si", 0.125, 0.625, 0.1259], ["Si", 0.375, 0.875, 0.1259], ["Si", 0.625, 0.125, 0.1259], ["Si", 0.875, 0.375, 0.1259], ["Si", 0.625, 0.625, 0.1259], ["Si", 0.875, 0.875, 0.1259], ["Si", 0.002, 0.001, 0.0841], ["Si", 0.2482, 0.2544, 0.0827], ["Si", 0.9997, 0.501, 0.0842], ["Si", 0.2497, 0.7513, 0.0851], ["Si", 0.4992, 0.9995, 0.0843], ["Si", 0.7461, 0.2522, 0.0816], ["Si", 0.4964, 0.5017, 0.0828], ["Si", 0.7507, 0.7485, 0.0837], ["Si", 0.1257, 0.3829, 0.0406], ["Si", 0.3725, 0.1253, 0.0423], ["Si", 0.1294, 0.8789, 0.0431], ["Si", 0.3671, 0.625, 0.0421], ["Si", 0.6209, 0.3874, 0.0376], ["Si", 0.8855, 0.1287, 0.0416], ["Si", 0.621, 0.868, 0.0427], ["Si", 0.8803, 0.6298, 0.0414], ["Si", 0.9844, 0.2787, 0.9989], ["Si", 0.2715, 0.983, 0.001], ["Si", 0.0258, 0.7395, 0.0026], ["Si", 0.2249, 0.5287, 0.9974], ["Si", 0.5038, 0.1924, 0.9899], ["Si", 0.7314, 0.02, 0.0087], ["Si", 0.4696, 0.768, 0.0017], ["Si", 0.776, 0.4857, 0.0014], ["O", 0.2337, 0.0397, 0.9559], ["O", 0.6269, 0.923, 0.6466], ["O", 0.7877, 0.6276, 0.8397], ["O", 0.5349, 0.0197, 0.4583], ["O", 0.5854, 0.0895, 0.7918], ["O", 0.3711, 0.8842, 0.4248], ["Sn", 0.8604, 0.8735, 0.4965], ["Sn", 0.922, 0.6607, 0.7001], ["Sn", 0.6972, 0.7898, 0.7523], ["O", 0.1092, 0.7675, 0.8225], ["O", 0.3561, 0.1554, 0.857], ["O", 0.8323, 0.4933, 0.7141], ["O", 0.1056, 0.0744, 0.6629], ["Sn", 0.6879, 0.1465, 0.7355], ["O", 0.9694, 0.824, 0.9657], ["O", 0.1869, 0.9566, 0.8763], ["O", 0.2027, 0.7507, 0.6825], ["Sn", 0.142, 0.9544, 0.8138], ["O", 0.9792, 0.5312, 0.9107], ["Sn", 0.6454, 0.4902, 0.7175], ["O", 0.6793, 0.182, 0.8585], ["O", 0.9457, 0.9579, 0.8203], ["Sn", 0.8031, 0.5853, 0.9012], ["O", 0.2972, 0.1693, 0.4762], ["O", 0.6355, 0.1339, 0.0024], ["Sn", 0.5172, 0.2446, 0.8352], ["O", 0.6285, 0.5407, 0.6594], ["O", 0.4827, 0.3484, 0.8869], ["Zn", 0.9066, 0.2007, 0.5], ["O", 0.9984, 0.2589, 0.7276], ["Zn", 0.5772, 0.8673, 0.4963], ["O", 0.734, 0.8532, 0.8095], ["O", 0.0644, 0.3176, 0.64], ["O", 0.7737, 0.4026, 0.8895], ["O", 0.3907, 0.2828, 0.7891], ["O", 0.5261, 0.7519, 0.8361], ["Sn", 0.1373, 0.9201, 0.6961], ["O", 0.6348, 0.3879, 0.8136], ["Sn", 0.099, 0.701, 0.5397], ["O", 0.4232, 0.5478, 0.7155], ["Zn", 0.9583, 0.8036, 0.6103], ["O", 0.5181, 0.8295, 0.7391], ["Sn", 0.0136, 0.3552, 0.9033], ["O", 0.3738, 0.6382, 0.5663], ["Sn", 0.7702, 0.506, 0.6149], ["O", 0.0956, 0.5122, 0.5632], ["Zn", 0.6031, 0.1603, 0.4891], ["O", 0.9264, 0.6199, 0.6369], ["O", 0.5149, 0.094, 0.7132], ["Zn", 0.4532, 0.9804, 0.7681], ["Zn", 0.6096, 0.4153, 0.9211], ["Sn", 0.3686, 0.7387, 0.7137], ["O", 0.4098, 0.8527, 0.5122], ["O", 0.2797, 0.4844, 0.509], ["O", 0.9604, 0.8442, 0.4448], ["O", 0.7693, 0.9869, 0.8844], ["O", 0.8743, 0.3789, 0.4277], ["Sn", 0.7619, 0.03, 0.8253], ["O", 0.1866, 0.3569, 0.8766], ["O", 0.848, 0.19, 0.5543], ["Sn", 0.4623, 0.9794, 0.6662], ["Sn", 0.8503, 0.8727, 0.9233], ["O", 0.3138, 0.295, 0.6862], ["O", 0.818, 0.1695, 0.7851], ["Sn", 0.3343, 0.035, 0.9048], ["O", 0.0364, 0.2497, 0.9525], ["O", 0.7188, 0.7898, 0.4662], ["Sn", 0.5192, 0.748, 0.9007], ["O", 0.3162, 0.7255, 0.8831], ["O", 0.3763, 0.8805, 0.9892], ["Zn", 0.0587, 0.4924, 0.6249], ["Sn", 0.3347, 0.6781, 0.5031], ["O", 0.4814, 0.6056, 0.4759], ["Sn", 0.3426, 0.7305, 0.8216], ["Sn", 0.5961, 0.572, 0.8253], ["Zn", 0.3701, 0.0246, 0.4971], ["O", 0.719, 0.7489, 0.9167], ["O", 0.7474, 0.7509, 0.6905], ["O", 0.2257, 0.719, 0.4556], ["Sn", 0.463, 0.2168, 0.584], ["O", 0.5287, 0.4153, 0.4194], ["O", 0.1279, 0.7772, 0.596], ["Zn", 0.9936, 0.123, 0.7646], ["O", 0.7136, 0.9492, 0.529], ["Sn", 0.0021, 0.4252, 0.7507], ["Zn", 0.3164, 0.5054, 0.7677], ["Zn", 0.9551, 0.2158, 0.6715], ["Zn", 0.2715, 0.7163, 0.6242], ["O", 0.9519, 0.2442, 0.8604], ["Sn", 0.7974, 0.9433, 0.673], ["O", 0.7458, 0.9638, 0.7333], ["O", 0.2765, 0.2753, 0.5865], ["O", 0.0708, 0.2687, 0.4852], ["O", 0.6387, 0.6184, 0.4181], ["O", 0.8727, 0.3758, 0.9897], ["Zn", 0.6111, 0.7301, 0.6436], ["O", 0.4723, 0.4054, 0.5779], ["O", 0.0682, 0.555, 0.7142], ["O", 0.1723, 0.4062, 0.7807], ["O", 0.3245, 0.944, 0.7084], ["O", 0.3245, 0.9134, 0.8033], ["O", 0.8029, 0.1321, 0.6826], ["Zn", 0.3338, 0.405, 0.9082], ["O", 0.4805, 0.1455, 0.9422], ["O", 0.7525, 0.9851, 0.9599], ["Sn", 0.9122, 0.7669, 0.8209], ["O", 0.1261, 0.6393, 0.9847], ["O", 0.8518, 0.9527, 0.6129], ["Zn", 0.427, 0.2506, 0.7293], ["O", 0.0142, 0.5397, 0.4664], ["O", 0.4988, 0.6999, 0.9586], ["O", 0.7181, 0.5243, 0.9566], ["O", 0.6198, 0.1577, 0.6084], ["O", 0.4094, 0.5472, 0.8172], ["O", 0.2461, 0.5275, 0.6288], ["O", 0.4912, 0.9351, 0.9011], ["O", 0.9058, 0.4362, 0.8007], ["O", 0.4909, 0.1291, 0.5319], ["Zn", 0.1084, 0.4377, 0.501], ["O", 0.5394, 0.3402, 0.9942], ["Zn", 0.1393, 0.7777, 0.8866], ["Sn", 0.2154, 0.2089, 0.6423], ["O", 0.9663, 0.8462, 0.6782], ["O", 0.1153, 0.0746, 0.4362], ["Sn", 0.8049, 0.3225, 0.834], ["O", 0.6036, 0.3152, 0.7272], ["O", 0.0798, 0.9654, 0.7515], ["O", 0.2758, 0.4652, 0.9567], ["O", 0.929, 0.7765, 0.5434], ["O", 0.2814, 0.6886, 0.765], ["O", 0.5873, 0.5741, 0.8877], ["Sn", 0.7461, 0.0643, 0.5775], ["Sn", 0.2875, 0.4616, 0.5703], ["O", 0.4328, 0.7782, 0.6536], ["O", 0.3728, 0.0967, 0.6276], ["O", 0.6745, 0.6574, 0.5912], ["O", 0.9543, 0.7709, 0.8844], ["Sn", 0.2277, 0.277, 0.8224], ["O", 0.1328, 0.1372, 0.8037], ["O", 0.6355, 0.6129, 0.7643], ["Zn", 0.3215, 0.467, 0.6765], ["Zn", 0.6281, 0.0547, 0.9167], ["Zn", 0.5367, 0.5722, 0.574], ["O", 0.7407, 0.2309, 0.4669], ["O", 0.919, 0.038, 0.4759], ["O", 0.882, 0.7288, 0.7591]]}, "definitions": "The barrier for holes is the channel's valence edge less the insulator's, and that for electrons is the insulator's conduction edge less the channel's. By our own rule, the glass's valence edge passes over one filled level for every 20 anions, which in oxides usually puts it 0.2 to 0.7 eV under the highest, and with nitrogen can put it further. Its conduction edge passes over up to as many empty levels that are spread over fewer than ten atoms.", "notes_on_the_results": {"why_null": "Most of this design's stacks have no gap, so charge can cross their interfaces and pin the line-up. The mean barriers are left null, as are those of each stack with no gap."}, "run_times": ["r²SCAN and HSE06 on the channel's crystal in our DFT code (8 atoms): 26 s on 16 vCPUs (Intel Xeon).", "melt, quench and vibrations of the glass with PET-MAD, 6 runs (117 atoms): 1,052 to 2,542 s each on 4 vCPUs (AMD EPYC, Intel Xeon).", "r²SCAN relaxation of the glass in our DFT code, 6 runs (117 atoms): 129 to 874 s each on 16 vCPUs (AMD EPYC, Intel Xeon).", "levels of the glass in our DFT code, once with HSE06 and twice with dielectric-dependent PBE0, 6 runs (117 atoms): 450 to 841 s each on 16 vCPUs (AMD EPYC, Intel Xeon).", "melt and quench of the insulator on the channel with PET-MAD, 10 runs (234 atoms): 573 to 1,590 s each on 16 vCPUs (AMD EPYC, Intel Xeon).", "r²SCAN relaxation of the stack in our DFT code, 10 runs (234 atoms): 119 to 229 s each on 16 vCPUs (AMD EPYC, Intel Xeon)."]}